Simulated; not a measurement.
{"formula": "CaI2", "space_group": "P-3m1", "property": "relaxed structure and ground state", "method": {"name": "SCAN", "program": "VASP 6.6.1", "in_general": "The crystal is relaxed with density functional theory in VASP, a plane-wave PAW code, using SCAN, a meta-GGA functional, with spin. DFT starts from a learned potential's guess (PET-MAD or PET-OMat) where that lies near the starting structure, and from the starting structure too where the guess goes far. A few collinear magnetic orders are tried wherever a moment survives, and the relaxation keeps the starting symmetry unless such an order lowers it. All this is at 0 K, for perfectly ordered crystals, without zero-point energy, spin–orbit coupling, a Hubbard U or long-range dispersion forces. VASP gives the energies, forces and stresses, and our own optimiser moves the atoms and the cell, with the stress corrected for the finite cutoff.", "caveats": ["Spin–orbit coupling, which is left out, may narrow this gap. In our tests on 207 iodides, pooled over methods from PBE and r²SCAN to hybrids and G₀W₀, it took 0.2 eV off the gap in the median, and up to 0.5."]}, "structure": {"cell": {"a": 4.504, "c": 7.168}, "sites": [["Ca", "1a", 0, 0, 0], ["I", "2d", "1/3", "2/3", 0.2457]], "relaxed_in": "SCAN", "starting_structure": "a calculated one from the Materials Project", "before_relaxation": {"space_group": "P-3m1", "cell": {"a": 4.529, "c": 7.21}, "sites": [["Ca", "1a", 0, 0, 0], ["I", "2d", "1/3", "2/3", 0.2443]]}}, "values": {"volume_Å3_per_atom": 41.97, "density_g_per_cm3": 3.88, "formation_energy_eV_per_atom": -1.806, "band_gap_eV": 4.09, "least_direct_gap_eV": 4.74, "magnetic_order": "none"}, "measured": ["Measured at an unlisted temperature: a = 4.480 Å and c = 6.960 Å (Wyckoff, Crystal Structures, volume 1, 1963; COD 9009097). The relaxed volume is 4.1% larger. Only the cell is compared, since that entry's coordinates are uncertain."], "notes_on_the_results": {"notes": ["Relaxed CaI₂: space group P-3m1, 3 atoms in the primitive cell, 41.97 Å³ per atom, 3.88 g/cm³", "Neighbours: Ca has 6 I at 3.14 Å [CaI₆ octahedron]. I has 3 Ca at 3.14 Å.", "The strongest bonds, judged by their lengths, form layers, and the shortest contact between those is I–I at 4.48 Å.", "Formation energy: −1.806 eV per atom, from fcc Ca (space group Fm-3m) and solid I₂ (space group Cmce).", "Magnetism: no moments survive from a start with parallel spins.", "Band gap (SCAN): 4.09 eV, indirect, from Γ to M. The least direct gap is 4.74 eV, at a point near k = (0, 0.31, 0.13). Spin–orbit coupling, which is left out, may narrow this gap. In our tests on 207 iodides, pooled over methods from PBE and r²SCAN to hybrids and G₀W₀, it took 0.2 eV off the gap in the median, and up to 0.5. Here k is in the reciprocal axes of the conventional cell."]}, "run_times": {"this_calculation": ["VASP, SCAN single point (3 atoms, 48 k-points, spin-polarised, light settings): 40 s on 4 vCPUs (AMD EPYC).", "The learned potential PET-OMat, finite-difference Hessian to precondition DFT's relaxation, 2 runs (3 atoms): 10 to 11 s each on 4 vCPUs.", "VASP, SCAN relaxation, 2 runs (3 atoms, 3 steps): 71 s (48 k-points) and 2.5 min (240 k-points) on 4 vCPUs (AMD EPYC).", "VASP, SCAN single point with band energies (3 atoms, 100 k-points, bands at 101 k-points): 2.1 min on 4 vCPUs (AMD EPYC).", "Together these used 27 vCPU-minutes."]}}